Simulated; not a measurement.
{"material": "Pm-3m TiRu(110) on R-3m PtTe(0001)", "family": "joints between two conductors", "design": {"substrate": "PtTe", "film": "TiRu", "fit": 1}, "method": "One abrupt interface between two stoichiometric slabs in vacuum, at 0 K, with the film strained to the substrate. Indices are on the axes of each space group's standard setting. Each crystal was relaxed beforehand in r²SCAN+rVV10 in VASP. The learned potential PET-MAD ranked its faces and endings, and with D3 chose the arrangement, and but for magnetic metals and some other magnets set the film's thinning and inner displacements and each slab's far face, which DFT holds as they are. r²SCAN+rVV10 in our DFT code (PAW, 480 eV, dipole correction) relaxed up to 6 Å on each side of the interface, and the same atoms of each slab alone, for up to three pairs of endings. The values are those of the pair with the highest work of separation less the cost of its two cuts, which is the potential's less what the bare slabs gain in DFT.", "check_against_measurements": {"summary": "The works were compared with published values for 30 pairs. The 6 pairs of solid elements, whose values rest on estimated surface energies, were 0.27 J/m² off (root mean square), but the 24 of a metal on a carbide, nitride or boride, mostly measured as liquid drops and then raised by 28% (the median by which the solid metals' calculated surface energies exceed their liquids' measured surface tensions), were 1.3 J/m² too high on average, and their differences hardly beat predicting none (1.15 against 1.26 J/m²). The work functions of 41 faces, nearly all of elements, were 0.31 eV off, and 0.11 eV too low on average. Works between other compounds, and the distance, are unchecked. About a fifth of the library was added after this comparison: most of its magnets, ordered alloys and semimetals, every crystal of over 24 atoms, and those with Pr, Nd or a noble gas.", "properties": {"work of separation": {"bar": "missed, with an error in a change of 1.18 J/m², against a bar of 0.45 and 1.44 for predicting no change", "least_change_taken_as_resolved": "1.45 J/m²"}, "contact potential": {"bar": "missed, with an error in a change of 0.41 eV, against a bar of 0.30 and 0.82 for predicting no change", "least_change_taken_as_resolved": "0.45 eV"}}}, "warnings": ["Nothing tests how far the two crystals would react in time, or whether this interface could be grown. Other faces, endings or oxygen contents can give very different values."], "substrate": {"formula": "PtTe", "space_group": "R-3m", "lattice_lengths_A": [3.96, 3.96, 20.328], "face": "(0001)", "cells_in_the_ending": 1, "outer_planes_before_relaxing": "Te, Pt at 1.2 Å, Pt at 2.7 Å", "on_the_relaxed_bare_face": "each element's outermost atom lies at a depth of 0.0 Å for Te and 1.2 Å for Pt", "bare_work_function_eV": 4.78}, "film": {"formula": "TiRu", "space_group": "Pm-3m", "lattice_lengths_A": [3.064, 3.064, 3.064], "face": "(110)", "cells_in_the_ending": 1, "outer_planes_before_relaxing": "TiRu, TiRu at 2.2 Å", "on_the_relaxed_bare_face": "each element's outermost atom lies at a depth of 0.0 Å for Ti and 0.1 Å for Ru", "note": "The lattice lengths are the unstrained crystal's, and the bare levels the strained film's.", "bare_work_function_eV": 4.55}, "fit": "8 cells of TiRu(110) on 8 of PtTe(0001), with [1-11] along [41-50], in 108.6 Å² and 160 atoms; the film is strained by +3.9% and −1.6% in the plane and −0.8% along its normal", "values": {"work_of_separation_J_per_m2": 2.15, "shortest_distance_across_A": 2.58, "contact_potential_eV": -0.23}, "standard_errors": {}, "definitions": {"work_of_separation_J_per_m2": "The energy to part the interface into two relaxed slabs, with the film still strained.", "shortest_distance_across_A": "The shortest distance between an atom of the substrate and one of the film.", "contact_potential_eV": "The film's work function less the substrate's, on the bare faces that join."}, "search": ["the learned potential PET-MAD, with D3's dispersion, relaxed 32 placings, and has a work of separation of 2.47 J/m² for this one", "PtTe ends, before relaxing and in one cell of its face, in Te, Pt at 1.2 Å, Pt at 2.7 Å", "TiRu ends, before relaxing and in one cell of its face, in TiRu, TiRu at 2.2 Å"], "other_endings": [], "bonding": "shortest distance across 2.58 Å (Ru–Te, the film's atom first); contacts within 1.17 times their covalent radii and 0.7 Å of both atoms' shortest: Ru–Te 9.2 per nm² at 2.58–3.19 Å, Ti–Te 10.1 per nm² at 2.64–3.29 Å, Ti–Pt 0.9 per nm² at 3.44 Å", "structure": {"cell_A": [[-1.98, 10.288, 0.0], [-9.9, -3.429, 0.0], [0.0, 0.0, 38.4]], "symbols": "Te Pt Pt Te Te Pt Pt Te Te Pt Pt Te Te Pt Pt Te Te Pt Pt Te Te Pt Pt Te Te Pt Pt Te Te Pt Pt Te Te Pt Pt Te Te Pt Pt Te Te Pt Pt Te Te Pt Pt Te Te Pt Pt Te Te Pt Pt Te Te Pt Pt Te Te Pt Pt Te Ti Ru Ti Ru Ti Ru Ti Ru Ti Ru Ti Ru Ti Ru Ti Ru Ti Ru Ti Ru Ti Ru Ti Ru Ti Ru Ti Ru Ti Ru Ti Ru Ti Ru Ti Ru Ti Ru Ti Ru Ti Ru Ti Ru Ti Ru Ti Ru Ti Ru Ti Ru Ti Ru Ti Ru Ti Ru Ti Ru Ti Ru Ti Ru Ti Ru Ti Ru Ti Ru Ti Ru Ti Ru Ti Ru Ti Ru Ti Ru Ti Ru Ti Ru Ti Ru Ti Ru Ti Ru Ti Ru Ti Ru Ti Ru", "substrate_atoms": 64, "positions_from_the_learned_potential_A": [[-5.95, 3.43, 7.31], [-7.93, 2.28, 8.55], [-5.94, 1.14, 10.04], [-7.92, 0.0, 11.29], [-7.91, 2.28, 14.04], [-5.93, 1.18, 15.34], [-5.89, 3.49, 16.79], [-7.92, 2.48, 17.99], [-7.93, 6.86, 7.31], [-9.91, 5.71, 8.55], [-7.92, 4.57, 10.04], [-9.9, 3.43, 11.29], [-9.88, 5.75, 14.05], [-7.9, 4.59, 15.28], [-7.97, 6.87, 16.75], [-9.95, 5.68, 18.13], [-1.99, 3.43, 7.31], [-3.97, 2.28, 8.55], [-1.98, 1.14, 10.04], [-3.96, 0.0, 11.29], [-3.97, 2.28, 14.05], [-2.02, 1.11, 15.28], [-1.98, 3.37, 16.71], [-3.98, 2.28, 18.19], [-3.97, 6.86, 7.31], [-5.95, 5.71, 8.55], [-3.96, 4.57, 10.04], [-5.94, 3.43, 11.29], [-5.92, 5.73, 14.04], [-3.93, 4.57, 15.28], [-3.9, 6.83, 16.74], [-5.93, 5.82, 17.98], [-3.97, -0.0, 7.31], [-5.95, -1.15, 8.55], [-5.94, 8.0, 10.04], [-7.92, 6.86, 11.29], [-5.92, -1.11, 14.07], [-5.95, 8.0, 15.34], [-3.97, -0.01, 16.82], [-6.06, -1.15, 18.08], [-7.93, -0.0, 7.31], [-9.91, -1.15, 8.55], [-7.92, -2.29, 10.04], [-0.0, 0.0, 11.29], [-9.95, -1.15, 14.01], [-7.94, -2.25, 15.28], [-7.94, 0.05, 16.74], [-9.88, -1.23, 17.95], [-9.91, 3.43, 7.31], [-1.99, 5.71, 8.55], [-9.9, 1.14, 10.04], [-1.98, 3.43, 11.29], [-1.97, 5.71, 13.98], [-9.91, 1.13, 15.26], [-9.92, 3.45, 16.67], [-1.85, 5.61, 18.05], [-1.99, 10.29, 7.31], [-3.97, 9.14, 8.55], [-1.98, 8.0, 10.04], [-3.96, 6.86, 11.29], [-4.0, 9.11, 14.0], [-1.99, 8.0, 15.24], [-1.98, 10.26, 16.67], [-3.93, 9.1, 17.99], [-1.79, 4.42, 31.09], [-4.51, 4.84, 30.92], [-3.4, 5.92, 28.99], [-2.91, 3.34, 28.92], [-1.8, 4.41, 26.79], [-4.52, 4.84, 26.76], [-3.41, 5.91, 24.67], [-2.91, 3.34, 24.65], [-1.83, 4.45, 22.51], [-4.54, 4.85, 22.48], [-3.5, 5.95, 20.32], [-2.97, 3.35, 20.44], [-8.47, -2.01, 31.09], [-1.29, 1.84, 30.92], [-10.08, -0.51, 28.99], [-9.59, -3.09, 28.92], [-8.48, -2.02, 26.79], [-1.3, 1.84, 26.76], [-10.09, -0.52, 24.66], [-9.59, -3.09, 24.65], [-8.48, -2.04, 22.45], [-1.31, 1.85, 22.49], [-10.13, -0.45, 20.45], [-9.54, -3.06, 20.4], [-4.02, 2.28, 31.09], [-6.74, 2.7, 30.92], [-5.63, 3.77, 28.99], [-5.13, 1.2, 28.92], [-4.02, 2.27, 26.79], [-6.74, 2.7, 26.76], [-5.63, 3.77, 24.65], [-5.13, 1.2, 24.65], [-4.04, 2.29, 22.44], [-6.74, 2.69, 22.47], [-5.71, 3.73, 20.17], [-5.07, 1.19, 20.45], [-2.78, 9.56, 31.09], [-3.52, -0.3, 30.92], [-2.41, 0.77, 28.99], [-3.9, 8.49, 28.92], [-2.79, 9.56, 26.79], [-3.53, -0.3, 26.76], [-2.42, 0.77, 24.66], [-3.89, 8.49, 24.66], [-2.77, 9.59, 22.48], [-3.5, -0.3, 22.5], [-2.37, 0.79, 20.3], [-3.85, 8.5, 20.5], [-9.46, 3.13, 31.09], [-2.28, 6.98, 30.92], [-11.07, 4.63, 28.99], [-10.58, 2.06, 28.92], [-9.47, 3.13, 26.79], [-2.29, 6.98, 26.76], [-11.08, 4.63, 24.66], [-10.58, 2.06, 24.66], [-9.46, 3.13, 22.49], [-2.3, 6.99, 22.51], [-11.1, 4.59, 20.4], [-10.64, 2.03, 20.49], [-6.25, 0.13, 31.09], [-8.97, 0.55, 30.92], [-7.86, 1.63, 28.99], [-7.36, -0.94, 28.92], [-6.25, 0.13, 26.79], [-8.97, 0.55, 26.76], [-7.86, 1.62, 24.66], [-7.36, -0.95, 24.66], [-6.23, 0.1, 22.51], [-8.98, 0.55, 22.54], [-7.86, 1.54, 20.45], [-7.32, -0.92, 20.48], [-5.01, 7.42, 31.09], [-7.73, 7.84, 30.92], [-4.64, -1.37, 28.99], [-6.12, 6.34, 28.92], [-5.01, 7.41, 26.79], [-7.73, 7.84, 26.76], [-4.64, -1.37, 24.67], [-6.13, 6.34, 24.66], [-5.01, 7.41, 22.55], [-7.72, 7.84, 22.51], [-4.52, -1.37, 20.38], [-6.14, 6.36, 20.5], [-7.24, 5.28, 31.09], [-9.96, 5.7, 30.92], [-8.85, 6.78, 28.99], [-8.35, 4.2, 28.92], [-7.24, 5.27, 26.79], [-9.96, 5.7, 26.76], [-8.85, 6.77, 24.66], [-8.35, 4.2, 24.64], [-7.24, 5.23, 22.46], [-9.95, 5.7, 22.46], [-8.73, 6.82, 20.32], [-8.39, 4.18, 20.4]], "relaxed_positions_A": [[-5.95, 3.43, 7.31], [-7.93, 2.28, 8.55], [-5.94, 1.14, 10.04], [-7.92, 0.0, 11.29], [-7.89, 2.24, 14.06], [-5.89, 1.14, 15.36], [-5.87, 3.46, 16.8], [-7.93, 2.47, 17.99], [-7.93, 6.86, 7.31], [-9.91, 5.71, 8.55], [-7.92, 4.57, 10.04], [-9.9, 3.43, 11.29], [-9.87, 5.72, 14.07], [-7.89, 4.57, 15.27], [-7.97, 6.84, 16.76], [-9.95, 5.63, 18.17], [-1.99, 3.43, 7.31], [-3.97, 2.28, 8.55], [-1.98, 1.14, 10.04], [-3.96, 0.0, 11.29], [-3.95, 2.26, 14.05], [-2.01, 1.07, 15.27], [-1.97, 3.33, 16.72], [-3.96, 2.26, 18.24], [-3.97, 6.86, 7.31], [-5.95, 5.71, 8.55], [-3.96, 4.57, 10.04], [-5.94, 3.43, 11.29], [-5.9, 5.69, 14.05], [-3.92, 4.53, 15.28], [-3.89, 6.79, 16.76], [-5.92, 5.8, 17.99], [-3.97, -0.0, 7.31], [-5.95, -1.15, 8.55], [-5.94, 8.0, 10.04], [-7.92, 6.86, 11.29], [-5.89, -1.14, 14.08], [-5.93, 7.96, 15.34], [-3.92, -0.04, 16.85], [-6.03, -1.17, 18.09], [-7.93, -0.0, 7.31], [-9.91, -1.15, 8.55], [-7.92, -2.29, 10.04], [-0.0, 0.0, 11.29], [-9.94, -1.18, 14.01], [-7.92, -2.27, 15.26], [-7.91, 0.03, 16.74], [-9.83, -1.27, 17.95], [-9.91, 3.43, 7.31], [-1.99, 5.71, 8.55], [-9.9, 1.14, 10.04], [-1.98, 3.43, 11.29], [-1.95, 5.68, 13.99], [-9.88, 1.1, 15.26], [-9.93, 3.42, 16.64], [-1.84, 5.55, 18.07], [-1.99, 10.29, 7.31], [-3.97, 9.14, 8.55], [-1.98, 8.0, 10.04], [-3.96, 6.86, 11.29], [-4.0, 9.08, 14.0], [-1.99, 7.96, 15.22], [-1.95, 10.22, 16.65], [-3.87, 9.06, 18.0], [-1.79, 4.44, 31.12], [-4.51, 4.86, 30.96], [-3.4, 5.94, 29.02], [-2.91, 3.36, 28.96], [-1.8, 4.43, 26.82], [-4.52, 4.86, 26.8], [-3.41, 5.93, 24.69], [-2.91, 3.36, 24.69], [-1.83, 4.46, 22.55], [-4.54, 4.86, 22.52], [-3.48, 5.97, 20.35], [-2.98, 3.35, 20.5], [-8.47, -1.99, 31.12], [-1.29, 1.86, 30.96], [-10.09, -0.49, 29.02], [-9.59, -3.07, 28.96], [-8.48, -2.0, 26.82], [-1.3, 1.86, 26.8], [-10.08, -0.5, 24.68], [-9.58, -3.07, 24.68], [-8.48, -2.01, 22.48], [-1.3, 1.86, 22.53], [-10.16, -0.42, 20.44], [-9.52, -3.03, 20.43], [-4.02, 2.3, 31.12], [-6.74, 2.72, 30.96], [-5.63, 3.79, 29.02], [-5.14, 1.22, 28.96], [-4.03, 2.29, 26.82], [-6.75, 2.72, 26.8], [-5.63, 3.79, 24.67], [-5.14, 1.22, 24.69], [-4.04, 2.3, 22.52], [-6.76, 2.72, 22.52], [-5.7, 3.74, 20.22], [-5.09, 1.24, 20.52], [-2.78, 9.58, 31.12], [-3.52, -0.28, 30.96], [-2.41, 0.79, 29.02], [-3.9, 8.51, 28.96], [-2.79, 9.58, 26.82], [-3.53, -0.28, 26.8], [-2.42, 0.79, 24.68], [-3.9, 8.51, 24.7], [-2.77, 9.6, 22.53], [-3.5, -0.28, 22.55], [-2.39, 0.8, 20.35], [-3.85, 8.53, 20.52], [-9.46, 3.15, 31.12], [-2.28, 7.0, 30.96], [-11.08, 4.65, 29.02], [-10.58, 2.08, 28.96], [-9.47, 3.15, 26.82], [-2.29, 7.0, 26.8], [-11.08, 4.65, 24.68], [-10.58, 2.08, 24.69], [-9.46, 3.15, 22.53], [-2.31, 7.02, 22.56], [-11.12, 4.63, 20.45], [-10.64, 2.04, 20.52], [-6.25, 0.15, 31.12], [-8.97, 0.57, 30.96], [-7.86, 1.65, 29.02], [-7.36, -0.93, 28.96], [-6.25, 0.15, 26.82], [-8.97, 0.57, 26.8], [-7.86, 1.65, 24.69], [-7.36, -0.93, 24.68], [-6.24, 0.13, 22.55], [-8.98, 0.57, 22.57], [-7.87, 1.55, 20.46], [-7.33, -0.89, 20.49], [-5.01, 7.44, 31.12], [-7.73, 7.86, 30.96], [-4.64, -1.35, 29.02], [-6.13, 6.36, 28.96], [-5.02, 7.43, 26.82], [-7.74, 7.86, 26.8], [-4.64, -1.35, 24.69], [-6.13, 6.36, 24.69], [-5.01, 7.43, 22.58], [-7.71, 7.86, 22.54], [-4.54, -1.33, 20.4], [-6.13, 6.37, 20.51], [-7.24, 5.3, 31.12], [-9.96, 5.72, 30.96], [-8.85, 6.79, 29.02], [-8.35, 4.22, 28.96], [-7.24, 5.29, 26.82], [-9.96, 5.72, 26.8], [-8.85, 6.79, 24.67], [-8.35, 4.22, 24.68], [-7.24, 5.26, 22.5], [-9.95, 5.72, 22.51], [-8.7, 6.82, 20.34], [-8.41, 4.2, 20.45]], "largest_force_eV_per_A": 0.036}, "run_times": ["structure search with the learned potential PET-MAD and D3 (160 atoms): 147 s on 16 vCPUs (Intel Xeon).", "r²SCAN+rVV10 relaxation of a slab in our DFT code, 3 runs (64 to 160 atoms): 131 to 583 s each on 16 vCPUs (Intel Xeon).", "r²SCAN+rVV10 single point of a slab in our DFT code (160 atoms): 466 s on 60 vCPUs (Intel Xeon).", "r²SCAN+rVV10 single point of a slab in our DFT code, 2 runs (64 to 96 atoms): 117 to 318 s each on 16 vCPUs (Intel Xeon)."]}